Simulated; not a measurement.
{"step": "Si• + NH₃ → Si–NH₂ + H", "site": "a dangling bond on Si, backed by three N", "place": "5.1 Å into the amorphous Si₃N₄ from interface 2, the N face, (000-1), of GaN under Si₃N₄", "stack": "Si₃N₄ on the polar faces of GaN", "series": ["a molecule that passivates one dangling bond and frees an H atom (at H166, a dangling bond on Si, backed by three N) in a stack of Si₃N₄ on the polar faces of GaN, by the molecule", "X• + NH₃ → X–NH₂ + H (X is the site's own atom), at the dangling bond that H166 leaves in a stack of Si₃N₄ on the polar faces of Al₀.₂₅Ga₀.₇₅N, and in stacks of the same bonding, by the channel's share of Al"], "model": "The clean cell has 292 atoms and is 11.5 × 11.5 Å in the plane. It repeats 12 Å of GaN and 11 Å of amorphous Si₃N₄, with no vacuum. In the plane the GaN has r²SCAN's lattice constant (a = 3.184 Å). The film is one small network of about 3.0 g/cm³, which stands in for the glass. 10% of its atoms are H, which its band edges and permittivity leave out. Interface 1 has 13 Ga–N bonds to the film. Interface 2 has seven N–Si bonds to the film, with three threefold N atoms left unbonded to it. Both faces' bonding was chosen by counting electrons, to fill every bond and to offset the crystal's polarisation. In r²SCAN the highest filled level, which lies mostly on N in the film, is 0.4 eV over the channel's valence edge. The cell has one twofold N atom, five fourfold N atoms and one fivefold Si atom. The cell is one of 48 networks that were annealed by switching bonds under a model of springs, with 21 H atoms on chosen sorts of site. The learned potential PET-MAD relaxed the lowest, and r²SCAN chose among eight for a low energy, a clean gap, a small field in the channel and a usual density. The cell was aged until 47 anneals and pushes with PET-MAD proposed nothing that r²SCAN put 0.01 eV lower. r²SCAN then relaxed its atoms and its period. A real interface has many local structures, and this is only one.", "method": "Plane-wave PAW DFT in our DFT code, with waves that fade out about a cutoff of 510 eV and end at 561, the one k-point (¼, ¼, ¼) and 0.01 eV of Gaussian smearing. A model of springs sketched routes for this step, with its possible partners and the sides from which they meet. PET-MAD and another learned potential followed those, and proposed 4 routes. The meta-GGA r²SCAN took a single point at each one's top, and relaxed the ends of each, with all atoms free in a fixed lattice. It ran a climbing-image nudged elastic band of five inner images on 1 of them. The values in the screened hybrid HSE06, the double range-separated hybrid HISS, the long-range corrected hybrid LC-ωPBE, r²SCAN+rVV10 and the GGA RPBE are single points on r²SCAN's structures. The periodic images of each stage's fitted dipole are removed by this study's own model of layered dielectrics. Every functional's start, top and end were solved with a search for lower electronic states. This is one step at one site of one model, and another mechanism can be lower. The energies have no vibrations, tunnelling or temperature.", "known_errors": "Against 10 measured activation energies of H₂'s reaction with dangling bonds and of the H's loss, with zero-point terms, HSE06 was 0.35 eV off on average (16% of their size). That missed our marks, but beat predicting no change between like cases. The others' mean misses were: HISS 0.36 eV (17%), r²SCAN 0.39 eV (18%). At the Si and Ge of a channel, its barriers counted from H₂ in the gas were on average 0.33 eV too low (21%), and its energies to free an H atom 0.48 eV too high (18%). Some of the measured barriers count from H₂ dissolved in the oxide, which could move that first error by 0.1 eV (6%) either way. Those are all in Si, SiGe, SiC or SiO₂, and no other material's, passivant's or step's energy was checked. In 162 cases drawn at random, a wider search from another seed found a top over 0.1 eV lower in r²SCAN for 11, by up to 1.05 eV (65% of its barrier). In 124 cases, VASP's r²SCAN barrier on the same structures differed by 0.01 eV on average (0.9%).", "notes": ["In r²SCAN the step between the relaxed ends differs from its name, as Si223–N250 also forms and Si165–N293 is bonded at both ends.", "In r²SCAN the H that is given off ends bonded to N177, and not as a free atom.", "The hybrids' values are single points on r²SCAN's path.", "In HSE06, HISS, r²SCAN, r²SCAN+rVV10 and RPBE throughout the step a carrier stays in the stack's own bands, or on atoms further from the site, so the reacting atoms have another charge than the cell's, and the energies have no correction.", "In LC-ωPBE the start has spin or a change of bonds elsewhere in the stack. Its energy then depends on this thin cell, so no barrier or reaction energy uses it.", "In LC-ωPBE the top has an electron in the stack's own bands, or on atoms further from the site. Its energy then may depend on this thin cell, so no barrier or reaction energy uses it.", "In LC-ωPBE the end has spin or a change of bonds elsewhere in the stack. Its energy then depends on this thin cell, so no barrier or reaction energy uses it."], "conventions": "The reaction energy is the end's less the start's. Each is this route's own local minimum, with the reactants or the products side by side, and their lowest form can lie well under it. Atoms keep their numbers in the clean stack, but for added ones and the site's own H, which follow those, and z runs across the layers. Each near atom is given in one periodic image, so a bond may cross the cell's edge. An IAO charge is an atom's charge in our DFT code's intrinsic atomic orbitals.", "bonds_in_r²SCAN": {"broken": ["N293–H296"], "formed": ["N177–H296", "Si223–N250"]}, "barrier_eV": {"HSE06": 0.77, "HISS": 0.92, "r²SCAN": 0.73, "r²SCAN+rVV10": 0.73, "RPBE": 0.6}, "reverse_barrier_eV": {"HSE06": 0.75, "HISS": 0.93, "r²SCAN": 0.71, "r²SCAN+rVV10": 0.7, "RPBE": 0.58}, "reaction_energy_eV": {"HSE06": 0.02, "HISS": -0.01, "r²SCAN": 0.02, "r²SCAN+rVV10": 0.02, "RPBE": 0.02}, "agreement_of_the_functionals": {"spread_of_the_barrier": "0.32 eV, or 42% of HSE06's barrier", "all_give_the_reaction_energy_one_sign": false}, "paths": {"r²SCAN": {"distance_along_it_angstrom": [0.0, 0.68, 1.49, 2.11, 2.66, 3.29, 3.85], "uncorrected_energy_eV": [0.0, 0.02, 0.18, 0.73, 0.21, 0.07, 0.02], "lengths_angstrom": {"Si165–N293": [1.81, 1.81, 1.82, 1.78, 1.7, 1.68, 1.67], "N177–H296": [2.69, 2.52, 2.09, 1.38, 1.05, 1.03, 1.03], "Si223–N250": [2.48, 2.4, 2.24, 2.14, 2.12, 2.12, 2.12], "N293–H296": [1.02, 1.02, 1.04, 1.36, 2.02, 2.36, 2.46]}}}, "hydrogen's_vibrations_in_r²SCAN": {"moving_atoms_with_all_others_held": ["H296"], "harmonic_modes_per_cm": {"start": [1103, 1175, 3260], "top": ["1323i", 1439, 1531], "end": [980, 1141, 3223]}, "zero_point_energy_to_add_eV": {"barrier": {"H": -0.159, "D": -0.113}, "reverse_barrier": {"H": -0.147, "D": -0.104}, "reaction_energy": {"H": -0.012, "D": -0.009}}}, "rates": {"about": "Estimates as (kT/h) exp(−barrier/kT), with any zero-point term above, and with no entropy or tunnelling. They are for atoms that already lie as at that end, so the supply of a reactant isn't in them. A barrier under 0.15 eV has none, nor has a path with no top between its ends, or an end that is held or that lies over a dip. The isotope ratio is from the harmonic partition functions of the modes above. An error of 0.1 eV is a factor of 18 at 125 °C, and of 6 at 400 °C.", "forward at 125 °C": {"log10_per_second": {"HSE06": 5.2, "HISS": 3.3, "r²SCAN": 5.7, "r²SCAN+rVV10": 5.7, "RPBE": 7.3}, "spread_in_decades": 4.0, "rate_over_that_with_D_for_every_moving_H": 4.1}, "forward at 400 °C": {"log10_per_second": {"HSE06": 8.6, "HISS": 7.4, "r²SCAN": 8.9, "r²SCAN+rVV10": 8.9, "RPBE": 9.8}, "spread_in_decades": 2.4, "rate_over_that_with_D_for_every_moving_H": 2.4}, "reverse at 125 °C": {"log10_per_second": {"HSE06": 5.3, "HISS": 3.0, "r²SCAN": 5.8, "r²SCAN+rVV10": 5.9, "RPBE": 7.4}, "spread_in_decades": 4.4, "rate_over_that_with_D_for_every_moving_H": 3.7}, "reverse at 400 °C": {"log10_per_second": {"HSE06": 8.6, "HISS": 7.3, "r²SCAN": 8.9, "r²SCAN+rVV10": 9.0, "RPBE": 9.9}, "spread_in_decades": 2.6, "rate_over_that_with_D_for_every_moving_H": 2.3}}, "electrons_in_HSE06": {"gap of GaN, eV": 3.21, "start": {"iao_charges": {"N293": -0.7, "H294": 0.33, "H295": 0.35, "H296": 0.33, "Si165": 1.48}, "hirshfeld_spins": {"Ga137": 0.02, "Ga150": 0.02, "Si201": 0.02, "Ga142": 0.01}}, "top": {"iao_charges": {"N293": -0.79, "H294": 0.32, "H295": 0.32, "H296": 0.3, "Si165": 1.47}, "hirshfeld_spins": {"Ga150": 0.02, "Ga137": 0.01, "Ga142": 0.01, "Si201": 0.01}}, "end": {"iao_charges": {"N293": -0.93, "H294": 0.29, "H295": 0.32, "H296": 0.32, "Si165": 1.47}, "hirshfeld_spins": {"Ga137": 0.04, "Si201": 0.03, "Ga142": 0.01, "Ga106": 0.01}}}, "ends_in_r²SCAN": {"start": [{"atom": "N293", "bonds_angstrom": {"H296": 1.023, "H295": 1.03, "H294": 1.041, "Si165": 1.809}, "bond_angles_degrees": [105.3, 105.6, 105.7, 106.1, 106.7, 126.0]}, {"atom": "H294", "bonds_angstrom": {"N293": 1.041}}, {"atom": "H295", "bonds_angstrom": {"N293": 1.03}}, {"atom": "H296", "bonds_angstrom": {"N293": 1.023}}, {"atom": "Si165", "bonds_angstrom": {"N287": 1.662, "N257": 1.688, "N252": 1.708, "N293": 1.809}, "bond_angles_degrees": [100.2, 102.9, 105.8, 107.0, 118.7, 119.3]}], "end": [{"atom": "N293", "bonds_angstrom": {"H294": 1.002, "H295": 1.006, "Si165": 1.672}, "bond_angles_degrees": [108.9, 122.2, 125.0]}, {"atom": "H294", "bonds_angstrom": {"N293": 1.002}}, {"atom": "H295", "bonds_angstrom": {"N293": 1.006}}, {"atom": "H296", "bonds_angstrom": {"N177": 1.029}}, {"atom": "Si165", "bonds_angstrom": {"N293": 1.672, "N287": 1.682, "N257": 1.709, "N252": 1.743}, "bond_angles_degrees": [100.6, 102.4, 109.0, 111.1, 115.9, 116.4]}]}, "near_atoms_in_r²SCAN_angstrom": {"start": {"H296": [-0.3, 1.06, 0.18], "N293": [0.44, 1.6, -0.26], "N177": [-0.75, -1.57, -0.12], "H295": [0.95, 0.95, -0.88], "H178": [-0.06, -1.91, -0.8], "H294": [-0.03, 2.28, -0.9], "Si191": [-1.95, -0.65, -0.87], "Si165": [1.61, 2.02, 1.05], "N236": [-1.76, 0.86, -1.75], "N273": [-0.99, 0.95, 2.31], "N257": [1.99, 0.48, 1.61], "Si189": [0.72, 0.06, 2.67], "N283": [-2.96, 0.04, 0.36], "N235": [-0.02, -1.48, 2.54], "Si223": [-0.54, -2.67, 1.33], "Si234": [-3.01, 1.44, -0.62], "H170": [2.83, 1.3, -1.51], "N169": [2.76, 0.43, -2.03], "N239": [-2.34, 2.72, 0.28], "N250": [-2.59, -1.65, 2.28], "Si227": [-2.15, 2.33, 2.02], "N252": [1.05, 2.91, 2.4], "N287": [3.01, 2.49, 0.29], "N284": [-0.73, 3.68, -1.88], "Si213": [-2.07, 3.99, -0.9], "Si212": [0.06, 4.2, 1.9], "N262": [2.03, 3.91, -1.94], "N247": [0.65, 4.82, 0.33], "Si202": [0.6, 4.68, -1.38], "Si233": [4.19, 2.58, 1.58]}, "top, those over 0.1 Å from the start": {"H296": [0.0, 0.0, 0.0], "N293": [0.45, 1.27, -0.21], "N177": [-0.55, -1.26, -0.15], "H295": [1.01, 1.08, -1.05], "H178": [0.11, -1.71, -0.81], "H294": [-0.34, 1.8, -0.56], "Si191": [-1.94, -0.58, -0.94], "Si165": [1.56, 1.92, 1.01], "N257": [2.06, 0.47, 1.74], "Si223": [-0.59, -2.62, 1.4], "N250": [-2.41, -1.75, 2.14]}, "end, those over 0.1 Å from the start": {"H296": [0.0, -0.62, 0.12], "N293": [0.42, 1.78, -0.19], "N177": [-0.57, -1.4, -0.24], "H295": [0.63, 1.92, -1.17], "H178": [0.05, -1.87, -0.93], "H294": [-0.57, 1.86, -0.06], "Si191": [-1.94, -0.56, -0.98], "N236": [-1.81, 0.94, -1.8], "Si223": [-0.6, -2.71, 1.46], "H170": [2.67, 1.2, -1.44], "N250": [-2.38, -1.79, 2.13]}}, "run_times": ["r²SCAN relaxation in our DFT code (292 atoms): 60 s on 16 vCPUs (AMD EPYC).", "r²SCAN single point with a search for lower states in our DFT code, 5 runs (291 to 295 atoms): 124 to 710 s each on 16 vCPUs (AMD EPYC, Intel Xeon).", "sketches of the reaction's routes from a model of springs: 6 s on 2 vCPUs (Intel Xeon).", "searches for saddles and their ends with a learned potential, and not DFT (295 atoms): 41 s on one shared H100.", "r²SCAN single point in our DFT code, 4 runs (295 atoms): 124 to 207 s each on 16 vCPUs (AMD EPYC, Intel Xeon, Intel Xeon 6975P-C).", "r²SCAN relaxation of a reaction's end in our DFT code, 10 runs (291 to 295 atoms): 147 to 1,024 s each on 16 vCPUs (AMD EPYC, Intel Xeon, Intel Xeon 6975P-C).", "search of the reaction's routes with the learned potential PET-MAD (295 atoms): 1,455 s on 16 vCPUs (AMD EPYC).", "r²SCAN elastic band in our DFT code (295 atoms): 3,443 s on 32 vCPUs (Intel Xeon).", "HSE06 single point with a search for lower states in our DFT code, 4 runs (292 to 295 atoms): 977 to 1,630 s each on 32 vCPUs (AMD EPYC 9755, Intel Xeon).", "HSE06 single point with a search for lower states in our DFT code (291 atoms): 38 s on one H100.", "HISS single point with a search for lower states in our DFT code, 4 runs (291 to 295 atoms): 1,128 to 1,577 s each on 32 vCPUs (AMD EPYC 9755, Intel Xeon).", "HISS single point with a search for lower states in our DFT code (295 atoms): 78 s on one H100.", "RPBE single point with a search for lower states in our DFT code, 5 runs (291 to 295 atoms): 113 to 268 s each on 16 vCPUs (AMD EPYC, Intel Xeon).", "r²SCAN+rVV10 single point with a search for lower states in our DFT code, 5 runs (291 to 295 atoms): 159 to 798 s each on 16 vCPUs (AMD EPYC, Intel Xeon).", "LC-ωPBE single point with a search for lower states in our DFT code, 3 runs (291 to 295 atoms): 3,896 to 8,471 s each on 32 vCPUs (AMD EPYC 9755, Intel Xeon).", "LC-ωPBE single point with a search for lower states in our DFT code, 2 runs (292 to 295 atoms): 82 to 135 s each on one H100.", "r²SCAN displacements of hydrogen in our DFT code, 3 runs (295 atoms): 581 to 1,168 s each on 16 vCPUs (AMD EPYC 9755, Intel Xeon)."]}